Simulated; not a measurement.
{"formula": "CaGeO3", "space_group": "P-1", "property": "band gap's change with temperature", "method": {"name": "the non-adiabatic theory of Allen, Heine and Cardona, with r²SCAN's electrons and harmonic phonons from displaced atoms in a supercell, and a learned potential's thermal expansion", "program": "VASP 6.6.1, with our DFT code for the Born charges, the electronic permittivity and the expansion's effect on the gap; UPET 0.3.1 for the learned potentials; phonopy 4.13.0 to test the phonons; and our own scripts for the force constants, the longest polar waves, Fröhlich's estimate and the expansion", "known_error": "In our tests on tetrahedral group IV, III–V and II–VI semiconductors, 12 slopes near 300 K were typically 12% off measurement, mostly too gentle, and 15 zero-point shifts 40% off (most against the values in Miglio et al., arXiv:2011.12765), mostly too large in size, but other crystals may err far more: in LiH the method missed nearly all of the gap's measured fall from 0 to 300 K."}, "notes": ["Each shift, and each change of the cell, is from the static crystal, whose atoms are at rest. A band edge's shift is positive upward in energy. The edges' wave vectors are the ground state's, and a real or warm crystal may order its valleys otherwise. Excitons, spin–orbit coupling and the phonons' anharmonicity are left out.", "The thermal expansion is by the quasi-harmonic approximation to first order, in the learned potential PET-OMAD, on a structure that the potential relaxed and DFT didn't. Its strains are put on the cell that is given, and DFT gives their effect on the gap.", "Such potentials' expansions are typically 10 to 20% off measurement, and sometimes far more, and they often err on which axis expands more.", "The phonons were calculated in one supercell, of 60 atoms and with one wave vector for its electrons, and interpolated to a mesh of 12×12×12, with a correction for longer polar waves.", "A broadening of the levels by 20 meV leaves the polar phonons' part of the slope unsure by about 20%, and usually too steep.", "Fröhlich's binding, αħω, is what the field of the polar phonons alone would give a carrier at its band edge, and is only for comparison. Its mass is the square of the mean of √m over directions and over the edge's bands, a polar phonon's energy from the edge.", "A band edge's k is in the reciprocal vectors of the cell that is given.", "The gap at 300 K is the ground state's gap plus the shift, so it has that gap's error.", "The remaining notes are on the crystal's structure and ground state.", "A real form can lie above another if it is made at high pressure or temperature. DFT can also misrank two forms, as r²SCAN puts rutile above anatase, and hcp Co above bcc.", "The gap in r²SCAN is typically 20 to 30% too narrow, by our tests."], "caution": "Some of these results are doubtful; see the notes after them.", "values": {"slope_at_300_K_meV_per_K": -1.19, "zero_point_shift_meV": -663, "shift_at_300_K_meV": -868, "change_from_0_to_300_K_meV": -205, "band_gap_at_300_K_in_r²SCAN_eV": 3.41, "by_vibrations_at_a_fixed_lattice": {"slope_at_300_K_meV_per_K": -1.14, "zero_point_shift_meV": -640, "shift_at_300_K_meV": -839}, "by_thermal_expansion": {"slope_at_300_K_meV_per_K": -0.05, "zero_point_shift_meV": -23, "shift_at_300_K_meV": -29}, "valence_edge_at_a_fixed_lattice": {"at": "the zone-boundary point k = (0.5, 0.5, −0.5)", "slope_at_300_K_meV_per_K": 0.73, "zero_point_shift_meV": 432, "shift_at_300_K_meV": 562}, "conduction_edge_at_a_fixed_lattice": {"at": "Γ", "slope_at_300_K_meV_per_K": -0.41, "zero_point_shift_meV": -208, "shift_at_300_K_meV": -277}, "frohlich_coupling": {"hole": 9.4, "electron": 2.1}, "frohlich_binding_meV": {"hole": 592, "electron": 134}, "frohlich_mass_m_e": {"hole": 9.0, "electron": 0.46}, "mean_electronic_permittivity": 3.0, "mean_static_permittivity": 7.6, "mean_polar_phonon_meV": 63, "mean_phonon_meV": 46, "rms_displacement_along_one_axis_pm": {"O": {"0 K": 6.2, "300 K": 10.7}, "Ca": {"0 K": 4.8, "300 K": 8.7}, "Ge": {"0 K": 3.7, "300 K": 7.7}}, "volume_change_in_a_learned_potential_percent": {"0 K": 0.73, "300 K": 0.99}, "axes_change_at_300_K_in_a_learned_potential_percent": {"a": 0.14, "b": 0.45, "c": 0.38}}, "measured": ["Measured on CaGeO3 (perovskite, Pnma): static permittivity 25 (approximate, decompressed high-pressure phase, infrared reflectivity).", "Measured on CaGeO3 (phase not stated): static permittivity 8.9 (ceramic, at 10 GHz)."], "structure": {"cell": {"a": 7.301, "b": 7.543, "c": 8.135, "alpha": 103.48, "beta": 94.69, "gamma": 90.11}, "sites": [["Ca", "2i", 0.0305, 0.2536, 0.0124], ["Ca", "2i", 0.2586, 0.9268, 0.7078], ["Ca", "2i", 0.2613, 0.426, 0.7084], ["Ge", "2i", 0.2221, 0.5558, 0.3223], ["Ge", "2i", 0.2251, 0.1063, 0.3184], ["Ge", "2i", 0.4466, 0.7738, 0.0945], ["O", "2i", 0.026, 0.5735, 0.192], ["O", "2i", 0.0278, 0.0239, 0.1883], ["O", "2i", 0.2252, 0.6373, 0.538], ["O", "2i", 0.2304, 0.1267, 0.5321], ["O", "2i", 0.2594, 0.3197, 0.2707], ["O", "2i", 0.2892, 0.7257, 0.9194], ["O", "2i", 0.3165, 0.2292, 0.904], ["O", "2i", 0.4186, 0.6296, 0.2387], ["O", "2i", 0.421, 0.9969, 0.2261]], "relaxed_in": "r²SCAN", "starting_structure": "a measured one from the Crystallography Open Database"}, "ground_state": {"method": "r²SCAN", "program": "our DFT code", "energy_above_hull_meV_per_atom": 12, "band_gap_eV": 4.28, "magnetic_order": "none"}, "notes_on_the_results": {"notes": ["Relaxed again for the vibrations, in the same cell, the atoms move by up to 0.01 Å.", "A second learned potential, PET-MAD, gives its own expansion, likewise of a structure that it relaxed, which moves the gap by −22 meV at 0 K and −25 meV at 300 K, with a slope of −0.032 meV/K.", "Halving that mesh moves the shifts at 0 and 300 K by 11 and 7 meV, and the slope by 0.02 meV/K.", "A hole couples so strongly that it may well trap itself, which this theory leaves out.", "In VASP's runs for the vibrations, the gap between the wave vectors of the ground state's edges is 4.21 eV before any shift.", "The remaining notes are on the crystal's structure and ground state.", "The crystal lies 12 meV per atom above another structure of this formula, one from the Materials Project in space group I4_1/a."]}, "run_times": {"this_property": ["Our DFT code, r²SCAN single point, 8 runs (30 atoms): from 8 s (24 k-points) to 23 s (96 k-points) on 16 vCPUs (AMD EPYC), summing to 2.5 min.", "Our DFT code, r²SCAN DFPT permittivity and Born charges with their ground state (30 atoms, 24 k-points, further k-points of its own for the field's response): 44 s on 16 vCPUs (AMD EPYC).", "The learned potential PET-OMAD, relaxation, and quasi-harmonic phonons in supercells (30-atom unit cell): 6.3 min on 16 vCPUs (AMD EPYC).", "Our DFT code, r²SCAN single point with band energies, 7 runs (30 atoms, 24 k-points, bands at 45 k-points): 15 to 19 s each on 16 vCPUs (AMD EPYC), summing to 2.0 min.", "The learned potential PET-MAD, relaxation, and quasi-harmonic phonons in supercells (30-atom unit cell): 7.7 min on 16 vCPUs (Intel Xeon)."]}}